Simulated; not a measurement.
{"formula": "MgFeScO4", "space_group": "Imma", "property": "Bader charges", "method": {"name": "r²SCAN+U (U = 2.5 eV on Fe), with Bader's analysis of the density", "program": "our DFT code", "known_error": "In our tests on over 100 crystals, our DFT code's and VASP's mean charges of an element differed by 0.01 e in the median, and by about 0.3 e at most, in perchlorates, where our DFT code's match a calculation with all the electrons."}, "notes": ["A Bader charge is not an oxidation state: in a salt it's usually smaller, and in an alloy it also counts how the atoms share the space.", "Our own script averages the atoms' charges, and gives any maximum of the density on a bond between two like atoms of a non-metal or metalloid to those atoms.", "The remaining notes are on the crystal's structure and ground state.", "In our tests on oxides, the gap in r²SCAN with a U missed measured ones by 0.5 eV on average, and was about as often too wide as too narrow.", "r²SCAN+U can choose the wrong magnetic order, or give one to a crystal that really has none."], "structure": {"cell": {"a": 5.992, "b": 6.113, "c": 8.516}, "sites": [["Mg", "4c", 0.25, 0.25, 0.25], ["Fe", "4e", 0, 0.25, 0.6292], ["Sc", "4a", 0, 0, 0], ["O", "8h", 0, 0.0095, 0.2456], ["O", "8i", 0.2401, 0.25, 0.0045]], "relaxed_in": "r²SCAN+U (U = 2.5 eV on Fe)", "starting_structure": "a calculated one from the Alexandria database"}, "values": {"mean_charges_e": {"Mg": 1.75, "Fe": 1.86, "Sc": 2.08, "O": -1.42}, "mean_basin_volumes_Å3": {"Mg": 4.5, "Fe": 9.7, "Sc": 8.1, "O": 13.9}}, "ground_state": {"method": "r²SCAN+U", "program": "our DFT code", "energy_above_hull_meV_per_atom": 48, "magnetic_order": "antiferromagnetic"}, "run_times": {"this_property": ["Our DFT code, r²SCAN+U single point with Bader charges (28 atoms, 144 k-points, spin-polarised): 41 s on 16 vCPUs (AMD EPYC)."]}}